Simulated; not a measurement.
{"formula": "Cs2MgGeBr6", "space_group": "Fm-3m", "property": "spin–orbit splittings at the band edges", "method": {"name": "r²SCAN with spin–orbit coupling", "program": "dft", "known_error": "In our tests on 11 semiconductors with no atom heavier than tellurium, r²SCAN's split-off energies were typically 5% under the measured ones (in Carrier and Wei, arXiv:cond-mat/0403409), while its gaps are usually too narrow, and its spin splittings have had only one test against measurement (Sakano et al., arXiv:1205.3005)."}, "notes": ["The bands, and so the gap, were made self-consistent with spin–orbit coupling, with no atom moved.", "The crystal has an inversion, which with time reversal keeps every level twofold, so no band's spins are split.", "The remaining notes are on the crystal's structure and ground state.", "The gap of a halide in r²SCAN+rVV10 is typically 25 to 35% too narrow, by our tests."], "structure": {"cell": {"a": 10.871}, "sites": [["Cs", "8c", 0.25, 0.25, 0.25], ["Mg", "4a", 0, 0, 0], ["Ge", "4b", 0.5, 0.5, 0.5], ["Br", "24e", 0.2453, 0, 0]], "relaxed_in": "r²SCAN+rVV10", "starting_structure": "a calculated one from the Alexandria database"}, "values": {"r²SCAN_gap_without_the_coupling_eV": 2.73, "r²SCAN_gap_with_the_coupling_eV": 2.7, "valence_top_at": "W", "conduction_bottom_at": "L", "valence_spin_splitting_meV": 0, "valence_spin_splitting_coefficient_α_eV_Å": 0, "conduction_spin_splitting_meV": 0, "conduction_spin_splitting_coefficient_α_eV_Å": 0}, "ground_state": {"method": "r²SCAN+rVV10", "program": "dft", "energy_above_hull_meV_per_atom": 34, "magnetic_order": "none"}, "notes_on_the_results": {"notes": ["Without the coupling, neither edge is a threefold level that lies clear of the other bands, so no split-off energy is given."]}, "run_times": {"this_property": ["r²SCAN single point, 2 runs (10 atoms): 7 s (3×3×3 k-mesh) and 7 s (5×5×5 k-mesh) on 4 vCPUs (Intel Xeon).", "r²SCAN single point with band energies, 2 runs (10 atoms, 3×3×3 k-mesh): 6 s (bands at 13 k-points) and 8 s (bands at 22 k-points) on 4 vCPUs (Intel Xeon).", "r²SCAN+SOC single point with band energies (10 atoms, 3×3×3 k-mesh, with a search for the band edges over many further k-points): 6 s on 16 vCPUs (Intel Xeon).", "Together these used 3.5 vCPU-minutes."]}}